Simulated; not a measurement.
{"formula": "CrNi14Ge", "space_group": "P4/mmm", "property": "magnetic ground state among collinear orders", "method": {"name": "r²SCAN", "program": "dft", "known_error": "On metals of V to Ni other than oxides and halides in our tests, it told rightly whether a magnet has a net moment or is an antiferromagnet in 82 of 96, made strong magnets' net moments 14% too large on average, and gave moments to 13 of 22 that have no magnetic order. Its competing phases and elements may have used any of our builds. Put on one zero, their energies agreed within 0.13 meV per atom in nine of ten, but about one magnetic run in fifty ended in another state."}, "notes": ["The moments are spins alone, and a site's is that within a sphere whose radius is about 0.4 of its atom's shortest bond.", "A label such as Ni1 counts that element's sites, in the structure's order.", "Moments that are too large can reverse the polarisation's sign, as they do in iron.", "r²SCAN puts the magnetic metals Cr, Fe and Co too low in energy beside many of their compounds, so one that has been made can seem unstable, most of all where that element is among its competing phases.", "In our tests r²SCAN made most magnetic metals' net moments too large, a few by over half. A weak moment can be several times too large, and even a large one may not be real."], "caution": "Some of these results are doubtful; see the notes after them.", "values": {"magnetic_order": "ferrimagnetic", "kind_of_order_is_decided_in_this_method": true, "net_moment_μB_per_formula_unit": 5.01, "magnetisation_T": 0.34, "site_moments_μB": {"Cr": -2.68, "Ni1": 0.96, "Ni2": 0.87, "Ni3": 0.75, "Ni4": 0.34, "Ni5": 0.58}, "spin_polarisation_at_fermi_level_percent": -72, "list_of_orders": [{"order": "the ground state's order (spins opposed in all of the Cr–Ni1 pairs at 3.51 Å, none of the Cr–Cr pairs at 4.96 Å and none at 7.02 Å)", "energy_meV_per_magnetic_atom": -7.5}, {"order": "parallel spins", "energy_meV_per_magnetic_atom": 0}, {"order": "spins opposed in none of the Cr–Ni1 pairs at 3.51 Å, half of the Cr–Cr pairs at 4.96 Å and 2/3 at 7.02 Å", "energy_meV_per_magnetic_atom": 29}]}, "structure": {"cell": {"a": 4.964, "c": 7.023}, "sites": [["Cr", "1a", 0, 0, 0], ["Ni", "1b", 0, 0, 0.5], ["Ni", "1d", 0.5, 0.5, 0.5], ["Ni", "2e", 0, 0.5, 0.5], ["Ni", "2f", 0, 0.5, 0], ["Ni", "8r", 0.2498, 0.2498, 0.2547], ["Ge", "1c", 0.5, 0.5, 0]], "relaxed_in": "r²SCAN", "starting_structure": "a calculated one from the Alexandria database"}, "ground_state": {"method": "r²SCAN", "program": "dft", "energy_above_hull_meV_per_atom": 31}, "notes_on_the_results": {"notes": ["By their coarse meshes of k-points, the list's energies can be several meV off.", "The polarisation is averaged over about 0.1 eV, and is negative since it favours the minority spin.", "Spins are parallel out to 2.48 Å, and opposed in all of the Cr–Ni5 pairs at 2.50 Å and in none of the Ni5–Ni5 pairs at 3.45 Å. That leaves out the Ni atoms with smaller moments.", "This is the lowest state found from eight collinear starts. The list's distances and energies, per magnetic atom, are from rougher runs with fewer k-points, on the structure relaxed from parallel spins. With the two compared states relaxed and with the full k-points, this state lies 8.3 meV per magnetic atom below parallel spins. The list leaves out further states, from +32 up. The atoms that count as magnetic here are all of the Cr and 6/7 of the Ni."]}}